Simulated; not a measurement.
{"material": "amorphous ZrO₂ on SiGe", "family": "amorphous insulators on silicon, germanium and other cubic channels", "design": {"channel": "SiGe", "host": "Zr", "guest": null, "share": 0.4, "nitrogen": 0}, "what": "one periodic stack of amorphous ZrO₂ and SiGe(001), with two interfaces", "formula": "Zr38Ge44O92Si44", "method": "A stack is periodic, with two abrupt interfaces on SiGe(001), and has no native oxide, interlayer, hydrogen or fixed charge. The insulator has just enough extra anions to take the electrons of the faces' cut bonds. The channel is an unstrained, ordered cell of eight atoms, and not a random alloy. The insulator was melted and quenched between the faces by the learned potential PET-MAD, with every mass set to 25 u, under restraints that keep the channel whole, its back bonds free of anions, the anions apart and the film unpolarised. Then r²SCAN relaxed it for up to about eight steps at one k-point, with the channel's inner planes held, and lined up the two sides by the potentials at their atoms. The insulator's edges are medians over 6 cells of the glass alone, which PET-MAD quenched and r²SCAN relaxed. They are from PBE0 with 1/ε∞ of exact exchange, in one snapshot of PET-MAD's zero-point and 300 K vibrations. The channel's edges are HSE06's at r²SCAN's lattice, with the valence edge raised as spin–orbit coupling raises r²SCAN's. The code is our DFT code, but for the channel's lattice and spin–orbit shift and the glass's ε∞, which are VASP's.", "check_against_measurements": {"summary": "This method failed its check, against internal photoemission from one group on 12 channels and photoemission from seven groups on silicon. Between channels, a change in the insulator's conduction edge over the channel's valence edge was 0.68 eV off (root mean square), where 0.5 was allowed and predicting no change gives 0.70. A change of insulator was 0.69 eV off for electrons, against 0.64, and 0.87 for holes, against 0.92. Without silica, both were about twice as far off as predicting no change. Against internal photoemission, the conduction edges of insulators other than silica lay 0.5 eV too low on silicon, on average, and 0.5 eV too high on germanium. Barriers for holes were 0.7 eV too high on average, and Al₂O₃'s and HfO₂'s on silicon 0.9 to 2.3 eV too high. Nine of the alloy channels weren't compared, SiGe among them. The channel's gap, which the barrier for electrons subtracts, is unchecked, as are the density, the permittivity and the bonds.", "properties": {}}, "caveats": ["The potential feels no long-range field, and it sets where the ions near the interface end up, and so the interface's dipole. Melting eight pairs again in r²SCAN moved their mean barriers by up to 0.7 eV, and the standard errors leave that out.", "A stack has a gap if r²SCAN gives it over 0.3 eV at its one k-point. The others are averaged in, and the mean is unsound if they are the majority.", "By our own rule, a cell is partly crystallised if its cations' strongest Bragg peak is over half a perfect crystal's. Glassy ones have 0.15 to 0.4 of it, and some lie between.", "The hybrid's gaps of these glasses can miss those of real films by about 2 eV either way. Silica's is 9.9 eV against a measured 8.9 (Afanas'ev and Stesmans, 2000)."], "this_stack": {"electron_barrier_ev": 1.21, "hole_barrier_ev": 3.357, "r2scan_gap_at_one_k_point_ev": 1.034}, "mean_of_all_stacks": {"electron_barrier_ev": 1.451, "hole_barrier_ev": 3.116, "percent_with_a_gap": 100.0}, "partly_crystallised": false, "strongest_bragg_peak_of_the_cations": 0.336, "mean_atom_of_the_channel_faces": {"bonds_to_insulator_anions": 2.125, "bonds_to_insulator_cations": 0.0, "bonds_along_the_face": 0.0, "share_with_under_four_bonds": 0.0}, "largest_force_left_ev_angstrom": 0.084, "quench_ps": 13.8, "structure_from_learned_potential": {"lattice_angstrom": [[11.106, 0.0, 0.0], [0.0, 11.106, 0.0], [0.0, 0.0, 29.768]], "sites_fractional": [["Si", 0.9863, 0.9799, 0.4669], ["Ge", 0.2734, 0.2835, 0.4617], ["Si", 0.0153, 0.5376, 0.4886], ["Ge", 0.2331, 0.7365, 0.4684], ["Si", 0.5346, 0.027, 0.4738], ["Ge", 0.7339, 0.2441, 0.4637], ["Si", 0.4818, 0.4852, 0.4658], ["Ge", 0.7784, 0.7777, 0.4587], ["Si", 0.1138, 0.3949, 0.4229], ["Ge", 0.3886, 0.1238, 0.4234], ["Si", 0.1209, 0.8744, 0.4202], ["Ge", 0.3748, 0.6242, 0.4202], ["Si", 0.6152, 0.3777, 0.4182], ["Ge", 0.8833, 0.1251, 0.421], ["Si", 0.6219, 0.8879, 0.4206], ["Ge", 0.8941, 0.6143, 0.4224], ["Si", 0.0088, 0.2541, 0.3754], ["Ge", 0.25, 0.0032, 0.3758], ["Si", 0.0042, 0.7481, 0.3733], ["Ge", 0.2456, 0.5006, 0.3729], ["Si", 0.5018, 0.2483, 0.3725], ["Ge", 0.7496, 0.0063, 0.373], ["Si", 0.5039, 0.752, 0.3753], ["Ge", 0.7491, 0.503, 0.3748], ["Si", 0.1223, 0.125, 0.3265], ["Ge", 0.3778, 0.375, 0.3265], ["Si", 0.1223, 0.625, 0.3265], ["Ge", 0.3778, 0.875, 0.3265], ["Si", 0.6223, 0.125, 0.3265], ["Ge", 0.8778, 0.375, 0.3265], ["Si", 0.6223, 0.625, 0.3265], ["Ge", 0.8778, 0.875, 0.3265], ["Si", 0.0027, 0.0, 0.2798], ["Ge", 0.2472, 0.25, 0.2798], ["Si", 0.0027, 0.5, 0.2798], ["Ge", 0.2472, 0.75, 0.2798], ["Si", 0.5027, 0.0, 0.2798], ["Ge", 0.7472, 0.25, 0.2798], ["Si", 0.5027, 0.5, 0.2798], ["Ge", 0.7472, 0.75, 0.2798], ["Si", 0.1223, 0.375, 0.2332], ["Ge", 0.3778, 0.125, 0.2332], ["Si", 0.1223, 0.875, 0.2332], ["Ge", 0.3778, 0.625, 0.2332], ["Si", 0.6223, 0.375, 0.2332], ["Ge", 0.8778, 0.125, 0.2332], ["Si", 0.6223, 0.875, 0.2332], ["Ge", 0.8778, 0.625, 0.2332], ["Si", 0.0027, 0.25, 0.1865], ["Ge", 0.2472, 0.0, 0.1865], ["Si", 0.0027, 0.75, 0.1865], ["Ge", 0.2472, 0.5, 0.1865], ["Si", 0.5027, 0.25, 0.1865], ["Ge", 0.7472, 0.0, 0.1865], ["Si", 0.5027, 0.75, 0.1865], ["Ge", 0.7472, 0.5, 0.1865], ["Si", 0.1223, 0.125, 0.1399], ["Ge", 0.3778, 0.375, 0.1399], ["Si", 0.1223, 0.625, 0.1399], ["Ge", 0.3778, 0.875, 0.1399], ["Si", 0.6223, 0.125, 0.1399], ["Ge", 0.8778, 0.375, 0.1399], ["Si", 0.6223, 0.625, 0.1399], ["Ge", 0.8778, 0.875, 0.1399], ["Si", 0.0061, 0.9972, 0.0914], ["Ge", 0.2529, 0.2477, 0.0927], ["Si", 0.0054, 0.4979, 0.0966], ["Ge", 0.249, 0.7517, 0.0901], ["Si", 0.5082, 0.9958, 0.0942], ["Ge", 0.7521, 0.2455, 0.0933], ["Si", 0.4969, 0.5054, 0.0924], ["Ge", 0.7473, 0.7504, 0.0927], ["Si", 0.125, 0.3802, 0.0497], ["Ge", 0.3908, 0.1219, 0.0487], ["Si", 0.1229, 0.8761, 0.0413], ["Ge", 0.3874, 0.6373, 0.0399], ["Si", 0.6167, 0.3702, 0.0523], ["Ge", 0.8895, 0.1274, 0.0443], ["Si", 0.6259, 0.8769, 0.0447], ["Ge", 0.8872, 0.6251, 0.0527], ["Si", 0.0424, 0.2327, 0.0029], ["Ge", 0.2663, 0.0047, 0.9987], ["Si", 0.0084, 0.7285, 0.0005], ["Ge", 0.2227, 0.5278, 0.0024], ["Si", 0.5288, 0.2292, 0.0032], ["Ge", 0.7389, 0.0201, 0.9984], ["Si", 0.4928, 0.7883, 0.9916], ["Ge", 0.7513, 0.4956, 0.0137], ["O", 0.52, 0.105, 0.8953], ["Zr", 0.0223, 0.317, 0.7413], ["Zr", 0.3508, 0.3489, 0.5679], ["O", 0.2996, 0.8007, 0.5159], ["Zr", 0.1285, 0.9094, 0.6246], ["Zr", 0.9795, 0.629, 0.7695], ["O", 0.9726, 0.2495, 0.5724], ["O", 0.9194, 0.6439, 0.6137], ["O", 0.9211, 0.471, 0.7407], ["Zr", 0.1385, 0.1346, 0.9166], ["Zr", 0.3852, 0.396, 0.917], ["O", 0.007, 0.8675, 0.5794], ["O", 0.5624, 0.9049, 0.8539], ["O", 0.239, 0.2454, 0.6051], ["O", 0.8428, 0.9824, 0.8536], ["O", 0.2575, 0.0072, 0.6732], ["O", 0.3309, 0.6803, 0.6933], ["O", 0.7252, 0.7461, 0.5148], ["O", 0.3888, 0.8877, 0.9774], ["Zr", 0.9292, 0.8865, 0.9063], ["Zr", 0.3053, 0.3504, 0.7368], ["O", 0.1576, 0.4292, 0.7704], ["Zr", 0.8685, 0.4091, 0.5561], ["Zr", 0.8882, 0.7496, 0.5616], ["O", 0.2833, 0.035, 0.9357], ["O", 0.3877, 0.3889, 0.491], ["O", 0.0073, 0.4351, 0.8856], ["O", 0.8467, 0.5812, 0.8163], ["O", 0.9084, 0.5891, 0.525], ["O", 0.6653, 0.3052, 0.6981], ["Zr", 0.1511, 0.4006, 0.8396], ["O", 0.9793, 0.2172, 0.6849], ["O", 0.0612, 0.0861, 0.6227], ["O", 0.2303, 0.2862, 0.8861], ["Zr", 0.4487, 0.9034, 0.7961], ["O", 0.93, 0.7007, 0.7103], ["Zr", 0.2409, 0.6917, 0.8279], ["O", 0.3117, 0.5221, 0.8426], ["O", 0.6223, 0.7575, 0.678], ["O", 0.2632, 0.9425, 0.7744], ["Zr", 0.8886, 0.1801, 0.6268], ["O", 0.0513, 0.0566, 0.5058], ["O", 0.7973, 0.3345, 0.6167], ["O", 0.3583, 0.0451, 0.8402], ["Zr", 0.6701, 0.1536, 0.748], ["O", 0.0857, 0.0792, 0.8551], ["O", 0.4279, 0.8779, 0.7202], ["Zr", 0.7353, 0.4276, 0.7431], ["O", 0.0826, 0.5798, 0.8299], ["O", 0.545, 0.5566, 0.5065], ["O", 0.6248, 0.0573, 0.6906], ["O", 0.7713, 0.327, 0.5129], ["O", 0.676, 0.6081, 0.9823], ["O", 0.1088, 0.6319, 0.9838], ["O", 0.0236, 0.4099, 0.5149], ["Zr", 0.2414, 0.8265, 0.722], ["Zr", 0.9227, 0.8976, 0.7332], ["O", 0.8245, 0.3806, 0.9817], ["Zr", 0.4803, 0.1851, 0.8301], ["O", 0.2353, 0.0025, 0.5748], ["O", 0.7711, 0.056, 0.6111], ["O", 0.1388, 0.731, 0.7684], ["O", 0.5448, 0.7862, 0.9388], ["Zr", 0.1784, 0.1857, 0.6679], ["Zr", 0.8038, 0.6874, 0.6626], ["O", 0.8104, 0.2101, 0.8838], ["O", 0.3266, 0.8164, 0.8658], ["O", 0.4149, 0.492, 0.7499], ["Zr", 0.7114, 0.7245, 0.8147], ["O", 0.7373, 0.5249, 0.6828], ["O", 0.6323, 0.1383, 0.9831], ["O", 0.1707, 0.3632, 0.6894], ["O", 0.2646, 0.7919, 0.616], ["Zr", 0.9343, 0.6109, 0.8758], ["O", 0.17, 0.1847, 0.7394], ["Zr", 0.8704, 0.351, 0.9187], ["O", 0.4857, 0.9721, 0.5203], ["Zr", 0.6178, 0.6527, 0.5553], ["Zr", 0.499, 0.4852, 0.8107], ["O", 0.7326, 0.7816, 0.5996], ["Zr", 0.9047, 0.1161, 0.8117], ["Zr", 0.3763, 0.8905, 0.5657], ["O", 0.2975, 0.5057, 0.5888], ["O", 0.9246, 0.7624, 0.9582], ["O", 0.0143, 0.2583, 0.9491], ["O", 0.4735, 0.7282, 0.5837], ["O", 0.6612, 0.1334, 0.8205], ["O", 0.8952, 0.8746, 0.4875], ["O", 0.4861, 0.9653, 0.6264], ["O", 0.8025, 0.0314, 0.7574], ["O", 0.0258, 0.0033, 0.9372], ["O", 0.5064, 0.3342, 0.5975], ["Zr", 0.1247, 0.1467, 0.5568], ["O", 0.126, 0.6324, 0.4928], ["O", 0.0361, 0.7656, 0.8749], ["Zr", 0.695, 0.0642, 0.8846], ["O", 0.081, 0.8726, 0.6914], ["O", 0.0405, 0.2614, 0.8092], ["O", 0.8328, 0.2617, 0.7658], ["O", 0.8205, 0.8851, 0.6781], ["O", 0.4829, 0.3503, 0.8589], ["O", 0.636, 0.5795, 0.7643], ["Zr", 0.3639, 0.6333, 0.6275], ["Zr", 0.4236, 0.9326, 0.9031], ["O", 0.3696, 0.2175, 0.6918], ["O", 0.4955, 0.5297, 0.9239], ["O", 0.3776, 0.7255, 0.7834], ["O", 0.5048, 0.5452, 0.6554], ["O", 0.2485, 0.4669, 0.9496], ["O", 0.7052, 0.5204, 0.5846], ["O", 0.5979, 0.8085, 0.7717], ["O", 0.0235, 0.0224, 0.7741], ["O", 0.5874, 0.616, 0.8472], ["O", 0.1601, 0.1477, 0.9928], ["O", 0.3211, 0.2574, 0.798], ["Zr", 0.6321, 0.4112, 0.6388], ["O", 0.4939, 0.0815, 0.7641], ["Zr", 0.437, 0.0441, 0.6886], ["Zr", 0.51, 0.687, 0.7227], ["Zr", 0.1955, 0.0974, 0.8001], ["O", 0.5969, 0.3408, 0.7825], ["O", 0.4534, 0.2894, 0.9631], ["O", 0.765, 0.9746, 0.9408], ["O", 0.8743, 0.7873, 0.7843], ["Zr", 0.6685, 0.9334, 0.6404], ["O", 0.2483, 0.2375, 0.5194], ["Zr", 0.6408, 0.6285, 0.9172], ["O", 0.7822, 0.7406, 0.8799], ["O", 0.6331, 0.1304, 0.4852], ["O", 0.7896, 0.5127, 0.9055]]}, "structure_after_r2scan": {"lattice_angstrom": [[11.106, 0.0, 0.0], [0.0, 11.106, 0.0], [0.0, 0.0, 29.768]], "sites_fractional": [["Si", 0.9814, 0.9752, 0.4644], ["Ge", 0.2705, 0.2796, 0.4599], ["Si", 0.0144, 0.527, 0.4831], ["Ge", 0.227, 0.7313, 0.4668], ["Si", 0.5303, 0.0252, 0.4719], ["Ge", 0.7282, 0.2408, 0.4626], ["Si", 0.478, 0.4808, 0.4641], ["Ge", 0.7726, 0.7756, 0.4567], ["Si", 0.1135, 0.392, 0.423], ["Ge", 0.3846, 0.1224, 0.4227], ["Si", 0.1188, 0.8706, 0.4191], ["Ge", 0.3726, 0.6237, 0.4199], ["Si", 0.6139, 0.3748, 0.4173], ["Ge", 0.8798, 0.1255, 0.4208], ["Si", 0.6189, 0.8862, 0.4199], ["Ge", 0.8877, 0.6149, 0.422], ["Si", 0.0069, 0.2534, 0.3748], ["Ge", 0.248, 0.0001, 0.3749], ["Si", 0.0008, 0.7454, 0.3724], ["Ge", 0.2446, 0.4986, 0.3724], ["Si", 0.4995, 0.2464, 0.3718], ["Ge", 0.7481, 0.0046, 0.3724], ["Si", 0.5019, 0.7507, 0.3744], ["Ge", 0.7476, 0.5014, 0.3739], ["Si", 0.1223, 0.125, 0.3265], ["Ge", 0.3778, 0.375, 0.3265], ["Si", 0.1223, 0.625, 0.3265], ["Ge", 0.3778, 0.875, 0.3265], ["Si", 0.6223, 0.125, 0.3265], ["Ge", 0.8778, 0.375, 0.3265], ["Si", 0.6223, 0.625, 0.3265], ["Ge", 0.8778, 0.875, 0.3265], ["Si", 0.0027, 0.0, 0.2798], ["Ge", 0.2472, 0.25, 0.2798], ["Si", 0.0027, 0.5, 0.2798], ["Ge", 0.2472, 0.75, 0.2798], ["Si", 0.5027, 0.0, 0.2798], ["Ge", 0.7472, 0.25, 0.2798], ["Si", 0.5027, 0.5, 0.2798], ["Ge", 0.7472, 0.75, 0.2798], ["Si", 0.1223, 0.375, 0.2332], ["Ge", 0.3778, 0.125, 0.2332], ["Si", 0.1223, 0.875, 0.2332], ["Ge", 0.3778, 0.625, 0.2332], ["Si", 0.6223, 0.375, 0.2332], ["Ge", 0.8778, 0.125, 0.2332], ["Si", 0.6223, 0.875, 0.2332], ["Ge", 0.8778, 0.625, 0.2332], ["Si", 0.0027, 0.25, 0.1865], ["Ge", 0.2472, 0.0, 0.1865], ["Si", 0.0027, 0.75, 0.1865], ["Ge", 0.2472, 0.5, 0.1865], ["Si", 0.5027, 0.25, 0.1865], ["Ge", 0.7472, 0.0, 0.1865], ["Si", 0.5027, 0.75, 0.1865], ["Ge", 0.7472, 0.5, 0.1865], ["Si", 0.1223, 0.125, 0.1399], ["Ge", 0.3778, 0.375, 0.1399], ["Si", 0.1223, 0.625, 0.1399], ["Ge", 0.3778, 0.875, 0.1399], ["Si", 0.6223, 0.125, 0.1399], ["Ge", 0.8778, 0.375, 0.1399], ["Si", 0.6223, 0.625, 0.1399], ["Ge", 0.8778, 0.875, 0.1399], ["Si", 0.0032, 0.9996, 0.0916], ["Ge", 0.2504, 0.2493, 0.0924], ["Si", 0.0041, 0.4972, 0.0966], ["Ge", 0.2494, 0.7516, 0.0902], ["Si", 0.5047, 0.9972, 0.0938], ["Ge", 0.7498, 0.247, 0.0929], ["Si", 0.4953, 0.5052, 0.092], ["Ge", 0.745, 0.7518, 0.0934], ["Si", 0.1211, 0.3792, 0.048], ["Ge", 0.3856, 0.1222, 0.0474], ["Si", 0.1217, 0.8767, 0.0429], ["Ge", 0.3822, 0.6333, 0.0383], ["Si", 0.6133, 0.3705, 0.0508], ["Ge", 0.8837, 0.1262, 0.0428], ["Si", 0.6199, 0.8742, 0.0441], ["Ge", 0.8833, 0.6245, 0.0538], ["Si", 0.0378, 0.2298, 0.0018], ["Ge", 0.2611, 0.0014, 0.9978], ["Si", 0.0056, 0.7313, 0.0038], ["Ge", 0.2146, 0.5281, 0.0003], ["Si", 0.5229, 0.2298, 0.0019], ["Ge", 0.7292, 0.0181, 0.9986], ["Si", 0.4853, 0.7858, 0.9913], ["Ge", 0.7484, 0.4976, 0.0138], ["O", 0.5086, 0.0905, 0.8932], ["Zr", 0.0135, 0.3024, 0.7386], ["Zr", 0.3452, 0.341, 0.5657], ["O", 0.2938, 0.7934, 0.5151], ["Zr", 0.1208, 0.9006, 0.6208], ["Zr", 0.9753, 0.6132, 0.7649], ["O", 0.966, 0.2419, 0.57], ["O", 0.9109, 0.629, 0.6098], ["O", 0.9141, 0.4562, 0.7367], ["Zr", 0.1281, 0.1262, 0.9151], ["Zr", 0.3734, 0.3899, 0.915], ["O", 0.0044, 0.8527, 0.5752], ["O", 0.5437, 0.8867, 0.8511], ["O", 0.2318, 0.239, 0.6029], ["O", 0.8348, 0.9798, 0.8548], ["O", 0.2502, 0.9976, 0.6709], ["O", 0.3236, 0.6689, 0.6912], ["O", 0.7206, 0.7376, 0.5125], ["O", 0.3809, 0.8838, 0.9761], ["Zr", 0.9113, 0.8755, 0.9092], ["Zr", 0.2955, 0.3375, 0.7343], ["O", 0.1462, 0.4182, 0.7681], ["Zr", 0.868, 0.4051, 0.554], ["Zr", 0.8842, 0.7368, 0.5574], ["O", 0.272, 0.0265, 0.9341], ["O", 0.3822, 0.385, 0.4889], ["O", 0.9945, 0.4234, 0.8811], ["O", 0.8359, 0.5663, 0.8107], ["O", 0.9037, 0.5798, 0.5205], ["O", 0.6577, 0.2947, 0.6967], ["Zr", 0.1382, 0.3897, 0.8375], ["O", 0.9715, 0.2043, 0.682], ["O", 0.0537, 0.0771, 0.6193], ["O", 0.2196, 0.2797, 0.8836], ["Zr", 0.4417, 0.8917, 0.7929], ["O", 0.9225, 0.6874, 0.7069], ["Zr", 0.2376, 0.6782, 0.8235], ["O", 0.3029, 0.5088, 0.8403], ["O", 0.6145, 0.7458, 0.6744], ["O", 0.2563, 0.9285, 0.771], ["Zr", 0.88, 0.1717, 0.6238], ["O", 0.0464, 0.0495, 0.5041], ["O", 0.789, 0.3256, 0.6142], ["O", 0.3487, 0.0342, 0.8372], ["Zr", 0.6645, 0.1407, 0.7465], ["O", 0.0813, 0.0696, 0.8521], ["O", 0.4208, 0.8666, 0.7167], ["Zr", 0.7278, 0.4165, 0.7414], ["O", 0.0742, 0.5747, 0.827], ["O", 0.5392, 0.5491, 0.506], ["O", 0.6188, 0.0449, 0.6889], ["O", 0.7671, 0.3266, 0.5113], ["O", 0.6725, 0.6038, 0.9795], ["O", 0.1031, 0.6369, 0.9831], ["O", 0.022, 0.4037, 0.5138], ["Zr", 0.2341, 0.8177, 0.7171], ["Zr", 0.9162, 0.8828, 0.7303], ["O", 0.8288, 0.3845, 0.983], ["Zr", 0.472, 0.1736, 0.8281], ["O", 0.2295, 0.9952, 0.5727], ["O", 0.7661, 0.0439, 0.6088], ["O", 0.1349, 0.7166, 0.7632], ["O", 0.5332, 0.7773, 0.9382], ["Zr", 0.1711, 0.1752, 0.6649], ["Zr", 0.7957, 0.6745, 0.6586], ["O", 0.7875, 0.2101, 0.8887], ["O", 0.3093, 0.8046, 0.8634], ["O", 0.405, 0.4767, 0.7485], ["Zr", 0.702, 0.7112, 0.8106], ["O", 0.7298, 0.514, 0.6813], ["O", 0.627, 0.1396, 0.9815], ["O", 0.1611, 0.3511, 0.687], ["O", 0.2581, 0.7842, 0.6155], ["Zr", 0.9207, 0.5992, 0.8708], ["O", 0.1618, 0.1729, 0.7366], ["Zr", 0.8619, 0.3478, 0.92], ["O", 0.4797, 0.9677, 0.5182], ["Zr", 0.6117, 0.6473, 0.5539], ["Zr", 0.4908, 0.4724, 0.8087], ["O", 0.729, 0.773, 0.5968], ["Zr", 0.9008, 0.0989, 0.8089], ["Zr", 0.3717, 0.8851, 0.5634], ["O", 0.2918, 0.4973, 0.5864], ["O", 0.9114, 0.7776, 0.9667], ["O", 0.0082, 0.2542, 0.9479], ["O", 0.4669, 0.7214, 0.5822], ["O", 0.6528, 0.1209, 0.8194], ["O", 0.8894, 0.8709, 0.4852], ["O", 0.4801, 0.9585, 0.624], ["O", 0.7958, 0.0164, 0.7559], ["O", 0.012, 0.0002, 0.9339], ["O", 0.5, 0.3253, 0.5956], ["Zr", 0.1188, 0.141, 0.5541], ["O", 0.1209, 0.6272, 0.4911], ["O", 0.0146, 0.7498, 0.8807], ["Zr", 0.6868, 0.0633, 0.8854], ["O", 0.0716, 0.8636, 0.6874], ["O", 0.0315, 0.2485, 0.8067], ["O", 0.8258, 0.2473, 0.7634], ["O", 0.8125, 0.8707, 0.6757], ["O", 0.4727, 0.3376, 0.8571], ["O", 0.6245, 0.568, 0.7611], ["Zr", 0.3565, 0.6251, 0.6251], ["Zr", 0.4105, 0.9197, 0.9004], ["O", 0.3617, 0.2069, 0.6889], ["O", 0.487, 0.5215, 0.9213], ["O", 0.3772, 0.7113, 0.7813], ["O", 0.4958, 0.5361, 0.6546], ["O", 0.2388, 0.468, 0.9468], ["O", 0.6951, 0.5165, 0.585], ["O", 0.5928, 0.799, 0.7681], ["O", 0.0175, 0.0073, 0.7713], ["O", 0.5827, 0.6012, 0.8444], ["O", 0.1538, 0.1428, 0.9906], ["O", 0.3136, 0.2438, 0.795], ["Zr", 0.6255, 0.4017, 0.6368], ["O", 0.4872, 0.0705, 0.7618], ["Zr", 0.4307, 0.034, 0.6862], ["Zr", 0.5027, 0.6746, 0.7195], ["Zr", 0.1898, 0.0844, 0.7975], ["O", 0.5912, 0.3295, 0.7813], ["O", 0.4443, 0.2856, 0.9615], ["O", 0.7502, 0.9673, 0.941], ["O", 0.8705, 0.773, 0.7819], ["Zr", 0.6626, 0.9226, 0.6381], ["O", 0.2446, 0.2298, 0.5172], ["Zr", 0.6308, 0.6226, 0.9153], ["O", 0.7701, 0.731, 0.8764], ["O", 0.6292, 0.1271, 0.4852], ["O", 0.7818, 0.5068, 0.9043]]}, "definitions": "The barrier for holes is the channel's valence edge less the insulator's, and that for electrons is the insulator's conduction edge less the channel's. By our own rule, the glass's valence edge passes over one filled level for every 20 anions, which in oxides usually puts it 0.2 to 0.7 eV under the highest, and with nitrogen can put it further. Its conduction edge passes over up to as many empty levels that are spread over fewer than ten atoms.", "run_times": ["r²SCAN and HSE06 on the channel's crystal in our DFT code (8 atoms): 40 s on 16 vCPUs (AMD EPYC).", "melt, quench and vibrations of the glass with PET-MAD, 6 runs (99 atoms): 888 to 1,535 s each on 4 vCPUs (AMD EPYC, Intel Xeon).", "r²SCAN relaxation of the glass in our DFT code, 6 runs (99 atoms): 70 to 394 s each on 16 vCPUs (AMD EPYC, Intel Xeon).", "levels of the glass in our DFT code, once with HSE06 and twice with dielectric-dependent PBE0, 6 runs (99 atoms): 195 to 486 s each on 16 vCPUs (AMD EPYC, Intel Xeon).", "melt and quench of the insulator on the channel with PET-MAD, 10 runs (218 atoms): 767 to 2,512 s each on 16 vCPUs (AMD EPYC, Intel Xeon).", "r²SCAN relaxation of the stack in our DFT code, 10 runs (218 atoms): 187 to 926 s each on 16 vCPUs (AMD EPYC, Intel Xeon)."]}